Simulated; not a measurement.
{"formula": "Mg10Si3O14(OH)4", "space_group": "Pnnm", "property": "the thermal expansion, the Grüneisen parameter, and the volume and bulk modulus when warm", "method": {"name": "quasi-harmonic phonons, starting from the crystal as relaxed in r²SCAN", "program": "The DFT code; the learned potential PET-OMAD; the learned potential PET-MAD; the learned potential PET-OMat", "settings": {"functional": "PBEsol", "axes": false}, "run_in": "PBEsol", "by_quantity": ["bulk modulus: PBEsol, Reuss's bound at 300 K, on the crystal relaxed again in that", "Grüneisen parameter: PBEsol, quasi-harmonic to first order, at 300 K, on the crystal relaxed again in that", "heat capacity: PBEsol, quasi-harmonic to first order, at constant pressure, with the electrons' part, if any, at 300 K, on the crystal relaxed again in that", "linear thermal expansion: PBEsol, quasi-harmonic to first order, at 300 K, on the crystal relaxed again in that; a mean over directions", "mean linear thermal expansion: PBEsol, quasi-harmonic to first order, on the crystal relaxed again in that; a mean over directions"], "in_general": "Phonons at a few wavevectors are calculated with the crystal pulled and pushed, after relaxing it in the chosen functional. Grüneisen's relation gives the expansion, at the volume of 0 K. Further anharmonicity and magnetic disorder are left out. For 50 simple crystals at 300 K, PBEsol and r²SCAN were typically 5–10% off measurement, and one time in ten a quarter off (Adachi, 2009; Corruccini and Gniewek, 1961; others). The DFT code gives the forces and stresses. Our own scripts take the compliance and the phonons by finite differences, and sum over the modes. Learned potentials, on structures that they relaxed, usually guide the choice of wavevectors and swelling.", "caveats": ["Learned potentials only chose its wavevectors and screened its stability.", "This first-order formula was chosen here over the full quasi-harmonic one because it matched measured expansions better, and this crystal may have been among those compared."]}, "caution": "Some of these results are doubtful; see the notes after them.", "structure": {"cell": {"a": 5.098, "b": 13.978, "c": 8.719}, "sites": [["Mg", "4e", 0, 0, 0.3417], ["Mg", "4f", 0, 0.5, 0.3215], ["Mg", "4g", 0.3316, 0.1738, 0], ["Mg", "8h", 0.1577, 0.8234, 0.176], ["H", "8h", 0.0783, 0.1914, 0.3976], ["Si", "2a", 0, 0, 0], ["Si", "4g", 0.0145, 0.3763, 0], ["O", "4g", 0.0076, 0.2586, 0], ["O", "4g", 0.2929, 0.5857, 0], ["O", "4g", 0.3043, 0.921, 0], ["O", "8h", 0.0182, 0.2475, 0.3413], ["O", "8h", 0.1447, 0.0733, 0.1452], ["O", "8h", 0.1682, 0.4135, 0.1565]], "relaxed_in": "r²SCAN", "starting_structure": "a published one from the Crystallography Open Database, whose coordinates are uncertain"}, "values": {"mean_linear_thermal_expansion_at_300_K_by_PBEsol_in_10⁻⁶/K": 9.7, "mean_linear_thermal_expansion_from_300_to_1000_K_by_PBEsol_in_10⁻⁶/K": 12.0, "mean_Grüneisen_parameter_at_300_K_by_PBEsol": 1.36, "thermal_pressure_coefficient_at_300_K_by_PBEsol_in_MPa/K": 4.04, "Reuss_bulk_modulus_at_300_K_by_PBEsol_in_GPa": "136.3 (and 144.3 at 0 K without vibrations)", "heat_capacity_at_constant_pressure_at_300_K_by_PBEsol_in_J/(K·mol_of_atoms)": 16.4, "volume_at_300_K_with_vibrations_by_PBEsol_in_Å³_per_atom": "9.07 (and 8.93 without them)", "mean_linear_thermal_expansion_at_300_K_in_the_full_quasi-harmonic_approximation_by_PBEsol_in_10⁻⁶/K": 10.1, "share_of_the_positive_part_of_the_expansion_at_300_K_that_modes_with_a_negative_Grüneisen_parameter_cancel_by_PBEsol_in_%": 0}, "notes_on_the_results": {"notes": ["Thermal expansion, quasi-harmonic to first order, in the DFT code with PBEsol, after relaxing the crystal again in that method, to 8.93 Å³ per atom. The phonons are frozen waves at one special wavevector, in a supercell of 140 atoms, with the crystal pulled and pushed by up to 0.8%. The wavevectors were chosen by the learned potentials PET-OMAD and PET-MAD, which give 9.3 and 9.8 × 10⁻⁶/K for the mean coefficient, on structures that the potentials relaxed and DFT didn't. In our tests on smaller cells such a set typically missed a denser one's mean coefficient by 1%, and one time in ten by 4%.", "At 300 K the mean linear coefficient is 9.7 × 10⁻⁶/K. The mean coefficient is 2.8 at 100 K, 7.3 at 200 K, 11.0 at 400 K, 11.7 at 500 K, 12.4 at 700 K, 12.8 at 1000 K and 12.9 at 1300 K, and averages 12.0 from 300 to 1000 K. The modes and the stiffness are kept as at 0 K, so a real crystal's coefficient usually rises further when hot.", "At 300 K the coefficient is the mean Grüneisen parameter, 1.36, times the heat capacity, 2.98 J/(K cm³), over three times the bulk modulus, 138.6 GPa by Reuss's bound, all at the volume that zero-point motion gives at 0 K. The first two multiply to the thermal pressure coefficient, by which the pressure rises at fixed volume: 4.04 MPa/K. The full quasi-harmonic approximation, which lets the crystal soften as it swells and here, as a simplification, takes each frequency as a straight line in the strain, gives 10.1 × 10⁻⁶/K, and in insulators tends to overshoot.", "The lowest third of the modes, at 243 cm⁻¹ on average and with 48% of their kinetic energy on Mg, have a Grüneisen parameter of 1.46, and add 4.8 × 10⁻⁶/K to the mean coefficient. For the middle third (424 cm⁻¹, 62% on O) those are 1.45 and 3.8, and for the highest (1048 cm⁻¹, 49% on O) 0.89 and 1.1. In our test, a finer set of wavevectors typically moved such a parameter by under 0.1, but by up to 0.4, and a frequency by up to 6%. Modes with a negative Grüneisen parameter cancel under 1% of what the rest adds.", "Zero-point motion changes the static crystal's volume by +1.12%, and warming to 300 K by a further +0.44%, which makes 9.07 Å³ per atom. That takes the bulk modulus from the static crystal's 144.3 GPa to 136.3. The heat capacity at 300 K is 16.2 J/(K·mol of atoms) at constant volume, and 16.4 at constant pressure.", "The calculated modes' frequencies follow, in cm⁻¹ at the volume of 0 K, with each one's Grüneisen parameter under an even pressure in brackets. At q = (0, 0, 1/2): 2 × 94 (1.75), 2 × 98 (1.16), 2 × 141 (1.92), 2 × 143 (0.77), 2 × 150 (1.66), 2 × 161 (1.14), 2 × 171 (1.14), 2 × 192 (1.92), 2 × 214 (1.42), 2 × 219 (1.26), 2 × 222 (1.56), 2 × 230 (0.91), 2 × 236 (0.94), 2 × 236 (1.24), 2 × 240 (1.55), 2 × 244 (1.80), 2 × 250 (1.04), 2 × 253 (1.62), 2 × 256 (1.65), 2 × 266 (1.09), 2 × 266 (1.68), 2 × 268 (1.18), 2 × 276 (1.33), 2 × 283 (1.18), 2 × 284 (2.09), 2 × 291 (1.34), 2 × 292 (1.57), 2 × 300 (1.60), 2 × 301 (1.59), 2 × 309 (1.77), 2 × 312 (1.20), 2 × 318 (1.72), 2 × 327 (2.01), 2 × 329 (2.08), 2 × 333 (1.46), 2 × 340 (1.91), 2 × 341 (1.89), 2 × 345 (1.81), 2 × 349 (1.92), 2 × 351 (1.77), 2 × 358 (1.70), 2 × 359 (1.82), 2 × 364 (1.69), 2 × 368 (1.53), 2 × 371 (2.01), 2 × 376 (1.74), 2 × 386 (1.47), 2 × 389 (1.76), 2 × 403 (1.42), 2 × 413 (1.46), 2 × 414 (1.42), 2 × 418 (1.27), 2 × 422 (1.41), 2 × 424 (1.48), 2 × 432 (1.57), 2 × 441 (1.36), 2 × 447 (1.48), 2 × 450 (1.21), 2 × 454 (1.23), 2 × 456 (1.15), 2 × 463 (1.35), 2 × 476 (1.16), 2 × 485 (1.17), 2 × 488 (1.11), 2 × 489 (0.82), 2 × 493 (0.91), 2 × 507 (1.17), 2 × 519 (0.91), 2 × 520 (0.76), 2 × 529 (0.82), 2 × 537 (0.96), 2 × 549 (1.00), 2 × 558 (1.11), 2 × 560 (1.43), 2 × 561 (1.14), 2 × 564 (1.02), 2 × 576 (1.37), 2 × 580 (0.88), 2 × 583 (0.84), 2 × 594 (1.19), 2 × 598 (1.32), 2 × 602 (0.93), 2 × 656 (0.68), 2 × 670 (0.77), 2 × 711 (0.73), 2 × 784 (0.76), 2 × 787 (0.76), 2 × 811 (0.82), 2 × 813 (0.44), 2 × 815 (0.32), 2 × 818 (0.73), 2 × 836 (0.78), 2 × 866 (0.84), 2 × 869 (0.88), 2 × 900 (0.71), 2 × 967 (0.33), 2 × 986 (0.34), 2 × 987 (0.37), 2 × 988 (0.42), 2 × 1164 (0.43), 2 × 1166 (0.44), 2 × 3262 (−0.07), 2 × 3266 (−0.07), 2 × 3339 (0.00), 2 × 3351 (0.01). Here q is in the reciprocal axes of the conventional cell.", "In DFT the crystal is stable at the wavevectors that were calculated, near the volume that zero-point motion gives it, and hasn't been tested elsewhere. It is stable throughout the zone in the learned potentials PET-OMAD, PET-MAD and PET-OMat, on structures that the potentials relaxed and DFT didn't. Left out are defects, melting and other changes of phase, and any anharmonicity beyond the modes' shift with strain."], "on_the_method": {"caveats": ["The wavevectors were chosen by the learned potentials PET-OMAD and PET-MAD, which give 9.3 and 9.8 × 10⁻⁶/K for the mean coefficient, on structures that the potentials relaxed and DFT didn't. In our tests on smaller cells such a set typically missed a denser one's mean coefficient by 1%, and one time in ten by 4%.", "For the middle third (424 cm⁻¹, 62% on O) those are 1.45 and 3.8, and for the highest (1048 cm⁻¹, 49% on O) 0.89 and 1.1. In our test, a finer set of wavevectors typically moved such a parameter by under 0.1, but by up to 0.4, and a frequency by up to 6%."]}}, "run_times": {"this_calculation": ["PBEsol single point (70 atoms, 16 k-points): 20 s on 4 vCPUs (AMD EPYC).", "PBEsol single point, 121 runs: from 7 s (70 atoms, 36 k-points) to 41 s (140 atoms, 8 k-points) on 16 vCPUs, summing to 33 min.", "PBEsol relaxation (70 atoms, 16 k-points, 6 steps): 35 s on 16 vCPUs (AMD EPYC).", "The learned potential PET-OMAD, relaxation, and quasi-harmonic phonons in supercells (70-atom unit cell): 8.1 min on 16 vCPUs (Intel Xeon).", "The learned potential PET-MAD, relaxation, and quasi-harmonic phonons in supercells (70-atom unit cell): 9.1 min on 16 vCPUs (Intel Xeon).", "The learned potential PET-OMat, relaxation, and quasi-harmonic phonons in supercells (70-atom unit cell): 8.2 min on 16 vCPUs (Intel Xeon).", "Together these used 16 vCPU-hours."]}}